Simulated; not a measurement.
{"formula": "LiMgInO3", "space_group": "Imm2", "property": "effective masses", "method": {"name": "r²SCAN without spin–orbit coupling or phonons, as the bare bands' conductivity masses, averaged over each edge's carriers at 300 K", "program": "The DFT code and BoltzTraP2 26.3.1", "known_error": "In our tests against HSE06 with spin–orbit coupling, r²SCAN's mean masses were 8% off for the electrons of 12 semiconductors and 13% off for the holes of nine, which were mostly too light."}, "notes": ["A carrier's mass is the harmonic mean over directions.", "The distance to the next band is the least at one k-point, among the states within 0.1 eV of the edge.", "Coordinates of k are in the reciprocal axes of the conventional cell.", "The remaining notes are on the crystal's structure and ground state.", "The gap in r²SCAN is typically 20 to 30% too narrow, by our tests."], "values": {"electron_mass_mₑ": 0.34, "electron_masses_by_direction_mₑ": {"along a": 0.33, "along b": 0.34, "along c": 0.36}, "electron_density_of_states_mass_mₑ": 0.34, "effective_density_of_conduction_states_at_300_K_per_cm3": 4.9e+18, "conduction_bottom_at": "Γ", "distance_to_the_next_conduction_band_eV": "over 5", "hole_mass_mₑ": 1.9, "hole_masses_by_direction_mₑ": {"along b": 1.2, "along a": 1.9, "along c": 4.2}, "hole_density_of_states_mass_mₑ": 5.0, "effective_density_of_valence_states_at_300_K_per_cm3": 2.8e+20, "valence_top_at": "zone-boundary point k = (0, 0, 1)", "distance_to_the_next_valence_band_eV": 0.12}, "structure": {"cell": {"a": 3.099, "b": 4.265, "c": 9.291}, "sites": [["Li", "2a", 0, 0, 0], ["Mg", "2a", 0, 0, 0.3484], ["In", "2a", 0, 0, 0.6731], ["O", "2b", 0, 0.5, 0.0069], ["O", "2b", 0, 0.5, 0.3398], ["O", "2b", 0, 0.5, 0.6937]], "relaxed_in": "r²SCAN", "starting_structure": "a calculated one, made by putting other elements into a structure from the Materials Project or the Crystallography Open Database and relaxing it with the learned potential PET-OMat"}, "ground_state": {"method": "r²SCAN", "program": "dft", "energy_above_hull_meV_per_atom": 14, "magnetic_order": "none"}, "notes_on_the_results": {"notes": ["Electrons, whose edge lies at Γ: 0.33 mₑ along a, 0.34 along b and 0.36 along c, with a harmonic mean of 0.34. Their density-of-states mass, with all bands and valleys, is 0.34 mₑ. At the edge's own wavevector, the next band lies 5.83 eV higher. Among the states within 0.1 eV of the edge, that vertical distance falls to about 5.66 eV."]}, "run_times": {"this_property": ["r²SCAN single point with band energies, 5 runs (6 atoms, 144 k-points): from 9 s (bands at 257 k-points) to 19 s (bands at 300 k-points) on 4 vCPUs (Intel Xeon), summing to 69 s.", "BoltzTraP2, band interpolation and Boltzmann transport (6 atoms, 4 bands, 679 irreducible k-points): 14 s on 4 vCPUs (AMD EPYC).", "Together these used 5.5 vCPU-minutes."]}}